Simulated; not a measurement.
{"formula": "Sc3Au4Zn2", "space_group": "Amm2", "property": "electric field gradients and quadrupole couplings", "method": {"name": "r²SCAN", "program": "dft", "known_error": "These runs use's own PAW data, which differ from the ground state's."}, "notes": ["The gradients are for atoms at rest. Vzz is the tensor's principal value of largest size. A coupling is the size of eQVzz/h, for the isotope's tabulated quadrupole moment Q (Stone, IAEA, INDC(NDS)-0833, 2021). A site's number counts its element's sites in the structure's order.", "Spin–orbit coupling is left out, which can move the gradients at and beside Au. In our tests it moved some heavy elements' by next to nothing, and Bi's in Bi₂Se₃ by over half."], "caution": "Some of these results are doubtful; see the notes after them.", "structure": {"cell": {"a": 3.441, "b": 12.7, "c": 7.566}, "sites": [["Sc", "2a", 0, 0, 0], ["Sc", "4d", 0, 0.1853, 0.3848], ["Au", "2a", 0, 0, 0.6151], ["Au", "2b", 0.5, 0, 0.3071], ["Au", "4e", 0.5, 0.1764, 0.0756], ["Zn", "4e", 0.5, 0.1379, 0.7325]], "relaxed_in": "r²SCAN", "starting_structure": "a calculated one, made by putting other elements into a structure from the Materials Project or the Crystallography Open Database and relaxing it with the learned potential PET-OMat"}, "values": {"sites": {"Sc1": {"Vzz_1e21_V_per_m2": 0.85, "asymmetry": 0.68, "isotope": "45Sc", "quadrupole_coupling_size_MHz": 4.52, "highest_NQR_line_MHz": 0.921}, "Sc2": {"Vzz_1e21_V_per_m2": 1.42, "asymmetry": 0.75, "isotope": "45Sc", "quadrupole_coupling_size_MHz": 7.55, "highest_NQR_line_MHz": 1.52}, "Au1": {"Vzz_1e21_V_per_m2": 7.85, "asymmetry": 0.61, "Vzz_axis": "along a", "isotope": "197Au", "quadrupole_coupling_size_MHz": 104, "highest_NQR_line_MHz": 55.0}, "Au2": {"Vzz_1e21_V_per_m2": 16.4, "asymmetry": 0.8, "Vzz_axis": "along a", "isotope": "197Au", "quadrupole_coupling_size_MHz": 218, "highest_NQR_line_MHz": 120}, "Au3": {"Vzz_1e21_V_per_m2": 29.6, "asymmetry": 0.15, "Vzz_axis": "along a", "isotope": "197Au", "quadrupole_coupling_size_MHz": 391, "highest_NQR_line_MHz": 196}, "Zn": {"Vzz_1e21_V_per_m2": 2.09, "asymmetry": 0.64, "isotope": "67Zn", "quadrupole_coupling_size_MHz": 6.18, "highest_NQR_line_MHz": 1.74}}}, "ground_state": {"method": "r²SCAN", "program": "dft", "energy_above_hull_meV_per_atom": 30, "magnetic_order": "none"}, "notes_on_the_results": {"notes": ["By Löwdin's projections in the DFT code, Au1's d orbitals hold 9.70 electrons, and dxy + dx²−y² − (dxz + dyz)/2 − dz² is −0.04, with z along the axis of Vzz; Au2's d orbitals hold 9.63 electrons, and dxy + dx²−y² − (dxz + dyz)/2 − dz² is −0.02, with z along the axis of Vzz; Au3's d orbitals hold 9.61 electrons, and dxy + dx²−y² − (dxz + dyz)/2 − dz² is −0.02, with z along the axis of Vzz. These counts move charge from anions to cations, so they compare only between sites with like neighbours, and to about 0.03 electron. A positive imbalance makes Vzz more positive, but uneven p orbitals, which aren't counted, often outweigh it.", "The gradient at Au1, Au2 and Au3 is less sure than the known error says. Those of linear gold(I) were 11 to 38% too small, and those of square-planar gold(III) up to 1.9 mm/s off, most of all where the measured one is near zero.", "At Sc1, Sc2 and Zn, a coarser mesh of k-points may change the gradient by up to a quarter, or by 0.04 × 10²¹ V/m² where it is small."]}, "run_times": {"this_property": ["r²SCAN single point with electric field gradients (9 atoms, 2,496 k-points): 40 s on 16 vCPUs (Intel Xeon).", "r²SCAN single point with electric field gradients on a coarser k-mesh as a check (9 atoms, 1,248 k-points): 1.9 min on 4 vCPUs (Intel Xeon).", "r²SCAN single point (9 atoms, 528 k-points): 31 s on 4 vCPUs (AMD EPYC).", "Together these used 20 vCPU-minutes."]}}